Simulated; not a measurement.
{"formula": "K2YAcTe4", "space_group": "P2/m", "property": "effective masses", "method": {"name": "r²SCAN+rVV10 without spin–orbit coupling or phonons, as the bare bands' conductivity masses, averaged over each edge's carriers at 300 K", "program": "The DFT code and BoltzTraP2 26.3.1", "known_error": "In our tests against HSE06 with spin–orbit coupling, r²SCAN's mean masses were 8% off for the electrons of 12 semiconductors and 13% off for the holes of nine, which were mostly too light."}, "notes": ["A carrier's mass is the harmonic mean over directions.", "The distance to the next band is the least at one k-point, among the states within 0.1 eV of the edge.", "Spin–orbit coupling on its heavy atoms can change the masses markedly.", "Coordinates of k are in the reciprocal axes of the conventional cell.", "The remaining notes are on the crystal's structure and ground state.", "The gap in r²SCAN+rVV10 is typically 20 to 30% too narrow, by our tests.", "With spin–orbit coupling a gap in r²SCAN+rVV10 is usually too narrow, so it needn't be nearer the real one than the gap without."], "values": {"electron_mass_mₑ": 0.55, "electron_masses_by_direction_mₑ": {"at 3° from a": 0.47, "along b": 0.48, "at 3° from the normal to the ab plane": 0.82}, "electron_density_of_states_mass_mₑ": 0.79, "effective_density_of_conduction_states_at_300_K_per_cm3": 1.8e+19, "conduction_bottom_at": "zone-boundary point k = (0.5, 0.5, −0.5)", "distance_to_the_next_conduction_band_eV": 0.07, "hole_mass_mₑ": 0.69, "hole_masses_by_direction_mₑ": {"at 2° from a": 0.46, "along b": 0.58, "at 2° from the normal to the ab plane": 2.2}, "hole_density_of_states_mass_mₑ": 0.97, "effective_density_of_valence_states_at_300_K_per_cm3": 2.4e+19, "valence_top_at": "Γ", "distance_to_the_next_valence_band_eV": 0.0}, "structure": {"cell": {"a": 8.061, "b": 4.641, "c": 8.542, "beta": 108.22}, "sites": [["K", "1a", 0, 0, 0], ["K", "1e", 0.5, 0.5, 0], ["Y", "1f", 0, 0.5, 0.5], ["Ac", "1g", 0.5, 0, 0.5], ["Te", "2m", 0.2226, 0, 0.7146], ["Te", "2n", 0.2417, 0.5, 0.2765]], "relaxed_in": "r²SCAN+rVV10", "starting_structure": "a calculated one from the Alexandria database"}, "ground_state": {"method": "r²SCAN+rVV10", "program": "dft", "energy_above_hull_meV_per_atom": 18, "magnetic_order": "none"}, "run_times": {"this_property": ["r²SCAN+rVV10 single point with band energies (8 atoms, 32 k-points, bands at 52 k-points): 59 s on 4 vCPUs (Intel Xeon).", "r²SCAN+rVV10 single point with band energies, 5 runs (8 atoms, 32 k-points): from 14 s (bands at 263 k-points) to 42 s (bands at 320 k-points) on 16 vCPUs, summing to 2.5 min.", "BoltzTraP2, band interpolation and Boltzmann transport (8 atoms, 5 bands, 823 irreducible k-points): 24 s on 4 vCPUs (AMD EPYC).", "Together these used 46 vCPU-minutes."]}}